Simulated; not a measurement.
{"formula": "Rb3AgF7", "space_group": "P4/mbm", "property": "orbital make-up of the electronic states", "method": {"name": "r²SCAN, with Löwdin's projections of the states", "program": "our DFT code", "known_error": "In our tests on 61 crystals, our DFT code and VASP agreed within 0.05 eV on a centre and 1 point on a share nine times in ten, but another choice of orbitals often changes a share by 10 to 60% of itself, and typically moves a centre by 0.1 eV, or by 0.3 for an early metal's d and 0.7 for a metal's p."}, "notes": ["Our DFT code projects the states on free atoms' orbitals, made orthogonal by Löwdin's method, and our own script averages over energy, so counts and shares are approximate.", "A shell's centre is the mean energy of the middle 80% of its filled states, over all its element's atoms, and its marks are the means around their 10% and 90% points. Its count includes its share of the bonds, so a formally empty shell has one too.", "What a shell has below the lowest energy that is counted, as in the 2s bands of N, O and F, is left out, so its count can be short.", "Energies are from the valence-band top, and states are counted down to −12 eV, or −17 for Rb 4p. A shell may have gaps between its marks, so its centre is a mean and needn't be a level. Weight in a distant band can pull a mark far out, and the centre too.", "The shares of the highest filled and the lowest empty state are means over any states that are degenerate with them. Those within 0.3 eV can differ, since a flatter band nearby can outweigh that state.", "The rest of the states lies in shells that aren't named, such as most elements' outer s, or in no orbital, as between the atoms. Most metals' empty p shells aren't projected on, so their neighbours' counts and shares take in part of that weight.", "These states are calculated without spin–orbit coupling, which would split Rb 4p.", "The remaining notes are on the crystal's structure and ground state.", "r²SCAN can choose the wrong magnetic order, or give one to a crystal that really has none."], "caution": "The crystal's structure or ground state is in some doubt; see the notes after the results.", "values": {"filled_shells": {"Rb 4p": {"electrons_per_atom": 6.0, "centre_eV": -8.02, "lower_mark_eV": -8.5, "upper_mark_eV": -7.4}, "Ag 4d": {"electrons_per_atom": 8.6, "centre_eV": -5.5, "lower_mark_eV": -7.2, "upper_mark_eV": -1.9}, "F 2p": {"electrons_per_atom": 5.6, "centre_eV": -2.68, "lower_mark_eV": -5.4, "upper_mark_eV": -0.3}}, "shares_within_0.3_eV_of_the_valence_band_top_percent": {"F 2p": 97, "the rest": 3}, "shares_within_0.3_eV_of_the_conduction_band_bottom_percent": {"F 2p": 60, "Ag 4d": 37, "the rest": 3}, "shares_of_the_highest_filled_state_percent": {"F 2p": 97, "the rest": 3}, "shares_of_the_lowest_empty_state_percent": {"F 2p": 59, "Ag 4d": 38, "the rest": 3}}, "structure": {"cell": {"a": 8.029, "c": 6.143}, "sites": [["Rb", "2a", 0, 0, 0], ["Rb", "4h", 0.1823, 0.6823, 0.5], ["Ag", "2d", 0, 0.5, 0], ["F", "2b", 0, 0, 0.5], ["F", "4g", 0.1672, 0.6672, 0], ["F", "8k", 0.3779, 0.8779, 0.2383]], "relaxed_in": "r²SCAN", "starting_structure": "a calculated one from the Alexandria database"}, "ground_state": {"method": "r²SCAN", "program": "our DFT code", "energy_above_hull_meV_per_atom": 12, "magnetic_order": "antiferromagnetic"}, "notes_on_the_results": {"notes": ["The highest energy at which Rb 4p holds most of the states is −7.51 eV, and the next band begins 0.05 eV above that.", "The remaining notes are on the crystal's structure and ground state.", "Without a U, the gap in r²SCAN of a compound with moments on an open d shell can be several times too narrow."]}, "run_times": {"this_property": ["Our DFT code, r²SCAN single point with density of states (44 atoms, 48 k-points, 245-point k-mesh for the density of states, spin-polarised): 55 s on 16 vCPUs (AMD EPYC)."]}}